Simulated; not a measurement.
{"formula": "YScBiSe", "space_group": "R3m", "property": "Bader charges", "method": {"name": "r²SCAN+rVV10, with Bader's analysis of the density", "program": "our DFT code", "known_error": "In our tests on over 100 crystals, our DFT code's and VASP's mean charges of an element differed by 0.01 e in the median, and by about 0.3 e at most, in perchlorates, where our DFT code's match a calculation with all the electrons."}, "notes": ["A Bader charge is not an oxidation state: in a salt it's usually smaller, and in an alloy it also counts how the atoms share the space.", "Our own script averages the atoms' charges, and gives any maximum of the density on a bond between two like atoms of a non-metal or metalloid to those atoms.", "Electrons between the atoms, as in an electride, count as an atom's unless the density has a maximum there.", "The values leave out spin–orbit coupling."], "caution": "The crystal's structure or ground state is in some doubt; see the notes after the results.", "structure": {"cell": {"a": 4.064, "c": 21.338}, "sites": [["Y", "3a", 0, 0, 0], ["Sc", "3a", 0, 0, 0.1821], ["Bi", "3a", 0, 0, 0.7634], ["Se", "3a", 0, 0, 0.5832]], "relaxed_in": "r²SCAN+rVV10", "starting_structure": "a calculated one from the Alexandria database"}, "values": {"mean_charges_e": {"Y": 1.57, "Sc": 1.57, "Bi": -1.54, "Se": -1.6}, "mean_basin_volumes_Å3": {"Y": 18.2, "Sc": 12.1, "Bi": 39.5, "Se": 31.9}}, "ground_state": {"method": "r²SCAN+rVV10", "program": "our DFT code", "energy_above_hull_meV_per_atom": 114, "magnetic_order": "ferromagnetic", "kind_of_order_is_decided_in_this_method": false}, "notes_on_the_results": {"notes": ["The remaining notes are on the crystal's structure and ground state.", "The magnetic order is undecided, since a rougher run with opposed spins, which are slight within the atomic spheres, ended near or below parallel spins and wasn't followed up. DFT often gives a metal weak moments that the real one lacks, so this one's may not be real."]}, "run_times": {"this_property": ["Our DFT code, r²SCAN+rVV10 single point with Bader charges (4 atoms, 2,048 k-points, spin-polarised): 37 s on 16 vCPUs (Intel Xeon)."]}}